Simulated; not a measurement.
{"formula": "Cr2Co5Ni4", "space_group": "C2/m", "property": "magnetic ground state among collinear orders", "method": {"name": "r²SCAN", "program": "dft", "known_error": "On metals of V to Ni other than oxides and halides in our tests, it told rightly whether a magnet has a net moment or is an antiferromagnet in 82 of 96, made strong magnets' net moments 14% too large on average, and gave moments to 13 of 22 that have no magnetic order. Its competing phases and elements may have used any of our builds. Put on one zero, their energies agreed within 0.13 meV per atom in nine of ten, but about one magnetic run in fifty ended in another state."}, "notes": ["The moments are spins alone, and a site's is that within a sphere whose radius is about 0.4 of its atom's shortest bond.", "A label such as Co1 counts that element's sites, in the structure's order.", "Moments that are too large can reverse the polarisation's sign, as they do in iron.", "r²SCAN puts the magnetic metals Cr, Fe and Co too low in energy beside many of their compounds, so one that has been made can seem unstable, most of all where that element is among its competing phases.", "In our tests r²SCAN made most magnetic metals' net moments too large, a few by over half. A weak moment can be several times too large, and even a large one may not be real."], "caution": "Some of these results are doubtful; see the notes after them.", "structure": {"cell": {"a": 13.131, "b": 3.337, "c": 5.799, "beta": 105.75}, "sites": [["Cr", "4i", 0.09, 0, 0.4563], ["Co", "2a", 0, 0, 0], ["Co", "4i", 0.2694, 0, 0.355], ["Co", "4i", 0.3644, 0, 0.83], ["Ni", "4i", 0.1834, 0, 0.9099], ["Ni", "4i", 0.4523, 0, 0.2656]], "relaxed_in": "r²SCAN", "starting_structure": "a calculated one from the Alexandria database"}, "values": {"magnetic_order": "ferrimagnetic", "kind_of_order_is_decided_in_this_method": true, "net_moment_μB_per_formula_unit": 10.67, "magnetisation_T": 1.02, "site_moments_μB": {"Cr": [2.38, -2.61], "Co1": 1.95, "Co2": [1.93, 1.81], "Co3": 1.88, "Ni1": [0.76, 0.7], "Ni2": [0.44, 0.37]}, "spin_polarisation_at_fermi_level_percent": -36, "list_of_orders": [{"order": "the ground state's order (spins opposed in none of the Ni1–Ni1 pairs at 2.44 Å, none of the Co3–Ni1 pairs at 2.44 Å, none of the Co1–Co3 pairs at 2.44 Å, half of the Co2–Cr pairs at 2.51 Å and none of the Co2–Co2 pairs at 2.52 Å)", "energy_meV_per_magnetic_atom": -33}, {"order": "spins opposed in none of the Ni1–Ni1 pairs at 2.44 Å, none of the Co3–Ni1 pairs at 2.44 Å, none of the Co1–Co3 pairs at 2.44 Å, none of the Co2–Cr pairs at 2.51 Å and all of the Co2–Co2 pairs at 2.52 Å", "energy_meV_per_magnetic_atom": -13.9}, {"order": "Co opposed to Cr (spins opposed in none of the Ni1–Ni1 pairs at 2.44 Å, none of the Co3–Ni1 pairs at 2.44 Å, none of the Co1–Co3 pairs at 2.44 Å, all of the Co2–Cr pairs at 2.51 Å and none of the Co2–Co2 pairs at 2.52 Å)", "energy_meV_per_magnetic_atom": -11.3}, {"order": "parallel spins", "energy_meV_per_magnetic_atom": 0}, {"order": "spins opposed in all of the Ni1–Ni1 pairs at 2.44 Å, none of the Co3–Ni1 pairs at 2.44 Å, none of the Co1–Co3 pairs at 2.44 Å, all of the Co2–Cr pairs at 2.51 Å and none of the Co2–Co2 pairs at 2.52 Å (0.3 μB on Ni)", "energy_meV_per_magnetic_atom": 1.4}]}, "ground_state": {"method": "r²SCAN", "program": "dft", "energy_above_hull_meV_per_atom": 126}, "notes_on_the_results": {"notes": ["By their coarse meshes of k-points, the list's energies can be several meV off.", "The polarisation is averaged over about 0.1 eV, and is negative since it favours the minority spin.", "Spins are parallel out to 2.46 Å, and opposed in half of the Co2–Cr pairs at 2.51 Å and in none of the Co2–Co2 pairs at 2.52 Å. That leaves out the Ni atoms with smaller moments.", "This is the lowest state found from 84 collinear starts. The list's distances and energies, per magnetic atom, are from rougher runs with fewer k-points, on one structure close to the final one. With the two compared states relaxed and with the full k-points, this state lies 29 meV per magnetic atom below parallel spins. The list leaves out further states, from +57 up. The atoms that count as magnetic here are all of the Cr, all of the Co and half of the Ni.", "By our own fit to the orders' energies, the couplings compete. So a non-collinear order, which this search leaves out, may be lower.", "In its magnetic order, a distortion shifts atoms by up to 0.03 Å, which is averaged out in the structure that is given."]}}